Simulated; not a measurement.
{"formula": "SrSiO3", "space_group": "C2/c", "property": "pair of antisites", "of": {"defect": "Si and Sr on each other's sites", "ends_as": "another defect, in which an exchanged atom lies far from the site that it was given", "charge": 0}, "method": {"name": "r²SCAN supercell, relaxed in a fixed cell", "program": "dft", "known_error": "It wasn't checked against measurement; in seven tests a larger cell changed it by up to 0.34 eV, and may change it by more where the two atoms aren't neighbours or leave their sites."}, "notes": ["Two nearby atoms of unlike elements, from among Si and Sr, were exchanged in a supercell of 90 atoms that repeats every 10.9 Å, and all atoms were relaxed in the fixed cell.", "Only the neutral defect was calculated, though in a crystal with a gap a charged one may cost less.", "An element's sites are numbered in the order in which the structure lists them.", "The remaining notes are on the crystal's structure and ground state.", "The gap in r²SCAN is typically 20 to 30% too narrow, by our tests."], "caution": "Some of these results are doubtful; see the notes after them.", "values": {"energy_to_exchange_two_nearby_atoms_eV": 7.18}, "structure": {"cell": {"a": 12.347, "b": 7.153, "c": 10.89, "beta": 111.61}, "sites": [["Sr", "4c", 0.25, 0.25, 0], ["Sr", "8f", 0.0868, 0.2404, 0.4991], ["Si", "4e", 0, 0.8315, 0.25], ["Si", "8f", 0.1239, 0.4579, 0.2462], ["O", "4e", 0, 0.3686, 0.25], ["O", "8f", 0.0472, 0.0655, 0.8893], ["O", "8f", 0.1067, 0.3105, 0.7482], ["O", "8f", 0.127, 0.4079, 0.1049], ["O", "8f", 0.2224, 0.4058, 0.3846]], "relaxed_in": "r²SCAN", "starting_structure": "a measured one from the Crystallography Open Database"}, "ground_state": {"method": "r²SCAN", "program": "dft", "energy_above_hull_meV_per_atom": 0, "magnetic_order": "none"}, "notes_on_the_results": {"notes": ["The cheapest pair that stays exchanged is Si1–Sr2 (3.32 Å), whose exchange takes 7.18 eV.", "The exchanged Sr ends 1.6 Å and the exchanged Si ends 1.5 Å from the site that it was given, so the energy is that of what the swap turns into, and not of a plain pair of antisites. The distances that shorten by 0.4 Å or more, to under 3.6 Å, are 1 Sr–Sr from 3.86 to 3.27 Å, 1 O–Si from 2.70 to 1.57 Å, 1 O–Si from 2.46 to 1.67 Å, 2 O–Si from 2.71 to 1.70 Å, 1 Si–Sr from 4.74 to 3.23 Å, 1 O–Sr from 3.84 to 2.80 Å and 14 more, which may include new bonds. Besides, 1 Si, 1 Sr and 5 O move by 0.6 to 1.6 Å.", "The crystal's gap in r²SCAN is 5.32 eV, and the swap leaves 4.0 electrons in it, about 0.3 eV above the valence band, and 4.0 electrons in it, about 1.1 eV above the valence band, and 2.0 electrons in it, about 1.5 eV above the valence band. Further filled levels lie up to about 0.2 eV above the valence band.", "A learned potential (PET-OMat) gave DFT its first guesses. It also pushed the atoms around this pair to look for other minima, and the lowest that it reached in that way led DFT to the form that counts. Also relaxed: Si2–Sr2 (3.34 Å), 0.12 eV higher; Si1–Sr2 (3.32 Å) from its first guess, 0.14 eV higher; Si1–Sr1 (3.33 Å), 0.23 eV higher; Si2–Sr1 (3.36 Å), 0.37 eV higher. Si2–Sr2 (3.35 Å) doesn't count, since in that potential one of the two atoms goes back to its own site."]}, "run_times": {"this_property": ["The learned potential PET-OMat, relaxations of a supercell with an antisite pair (90 atoms, 5 defect positions): 4.9 min on 16 vCPUs (AMD EPYC).", "r²SCAN relaxation in a fixed cell, 6 runs (90 atoms, 5 k-points): from 2.0 min (7 steps) to 3.7 min (8 steps) on 16 vCPUs (AMD EPYC), summing to 18 min.", "r²SCAN single point, 13 runs (90 atoms): from 55 s (18 k-points) to 2.8 min (5 k-points, spin-polarised) on 16 vCPUs, summing to 24 min.", "r²SCAN single point, 2 runs (30 atoms): 11 s (15 k-points) and 30 s (54 k-points) on 4 vCPUs (Intel Xeon).", "Together these used 13 vCPU-hours.", "Its runs, timed or not, include those on the perfect crystal."]}}